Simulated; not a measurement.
{"formula": "K6CuSi2O8", "space_group": "P-1", "property": "magnetic ground state among collinear orders", "method": {"name": "r²SCAN+U (U = 3 eV on Cu)", "program": "dft", "known_error": "It can choose the wrong order, or give one to a crystal that really has none, and on three antiferromagnets of divalent Cu in our tests, r²SCAN with a U made the strongest coupling 1.3 to 1.9 times the measured one. Its competing phases and elements may have used one too. Put on one zero, their energies agreed within 0.13 meV per atom in nine of ten, but about one magnetic run in fifty ended in another state."}, "notes": ["The moments are spins alone, and a site's is that within a sphere whose radius is about 0.4 of its atom's shortest bond.", "A label such as O1 counts that element's sites, in the structure's order.", "In our tests on ten oxides and oxychlorides of divalent Cu, the gap in r²SCAN with a U missed measured ones by 0.4 eV on average, and was from 1.0 too narrow to 0.4 too wide."], "caution": "Some of these results are doubtful; see the notes after them.", "structure": {"cell": {"a": 6.169, "b": 6.67, "c": 7.504, "alpha": 83.25, "beta": 87.46, "gamma": 69.92}, "sites": [["K", "2i", 0.1994, 0.1953, 0.5254], ["K", "2i", 0.2738, 0.3139, 0.0602], ["K", "2i", 0.3465, 0.6704, 0.3346], ["Cu", "1a", 0, 0, 0], ["Si", "2i", 0.2186, 0.7396, 0.7686], ["O", "2i", 0.0191, 0.0426, 0.2528], ["O", "2i", 0.1677, 0.5313, 0.7149], ["O", "2i", 0.2547, 0.7288, 0.9893], ["O", "2i", 0.4362, 0.7753, 0.6577]], "relaxed_in": "r²SCAN+U (U = 3 eV on Cu)", "starting_structure": "a calculated one from the Materials Project"}, "values": {"magnetic_order": "antiferromagnetic", "kind_of_order_is_decided_in_this_method": true, "net_moment_μB_per_formula_unit": 0.0, "site_moments_μB": {"Cu": [0.62, -0.62], "O1": [0.08, -0.08], "O3": [0.08, -0.08]}, "list_of_orders": [{"order": "the ground state's order (spins opposed in all of the Cu–Cu pairs at 6.17 Å, none at 6.67 Å and all at 7.50 Å)", "energy_meV_per_magnetic_atom": -1.3}, {"order": "spins opposed in none of the Cu–Cu pairs at 6.17 Å, all at 6.67 Å and all at 7.50 Å", "energy_meV_per_magnetic_atom": -1.3}, {"order": "spins opposed in all of the Cu–Cu pairs at 6.17 Å, none at 6.67 Å and none at 7.50 Å", "energy_meV_per_magnetic_atom": -1.0}, {"order": "spins opposed in none of the Cu–Cu pairs at 6.17 Å, all at 6.67 Å and none at 7.50 Å", "energy_meV_per_magnetic_atom": -1.0}, {"order": "parallel spins", "energy_meV_per_magnetic_atom": 0}]}, "ground_state": {"method": "r²SCAN+U", "program": "dft", "energy_above_hull_meV_per_atom": 0}, "notes_on_the_results": {"notes": ["By their coarse meshes of k-points, the list's energies can be several meV off.", "Spins are opposed in all of the Cu–Cu pairs at 6.17 Å and in none at 6.67 Å. The spins form alternating (101) layers, 4.6 Å apart. With its spins parallel, the net moment is 1.00 μB per formula unit, which counts the spin outside the spheres too.", "This is the lowest state found from nine collinear starts. The list's distances and energies, per Cu, are from rougher runs with fewer k-points, on the structure relaxed from parallel spins. With the full k-points, and relaxed only where that promised a gain, this state lies 1.3 meV per Cu below parallel spins. Relaxing this order promised next to no gain, so its structure is the one to which the parallel start relaxed. The list leaves out further states, from −0.4 up.", "The electrons with a U may settle in several states, and this is the lowest that a search found in this cell."]}}